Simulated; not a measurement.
{"formula": "MgNiSi3", "space_group": "Cmmm", "property": "Bader charges", "method": {"name": "r²SCAN, with Bader's analysis of the density", "program": "our DFT code", "known_error": "In our tests on over 100 crystals, our DFT code's and VASP's mean charges of an element differed by 0.01 e in the median, and by about 0.3 e at most, in perchlorates, where our DFT code's match a calculation with all the electrons."}, "notes": ["Sites are numbered by element in the order of the structure's list, and are given only where an element's atoms differ by 0.05 e or more.", "A Bader charge is not an oxidation state: in a salt it's usually smaller, and in an alloy it also counts how the atoms share the space.", "Our own script averages the atoms' charges, and gives any maximum of the density on a bond between two like atoms of a non-metal or metalloid to those atoms.", "Electrons between the atoms, as in an electride, count as an atom's unless the density has a maximum there."], "values": {"mean_charges_e": {"Mg": 1.66, "Ni": -1.15, "Si": -0.17}, "charges_of_unlike_sites_e": {"Si1": 0.08, "Si2": 0.12, "Si3": -0.7}, "mean_basin_volumes_Å3": {"Mg": 6.1, "Ni": 16.5, "Si": 18.0}}, "structure": {"cell": {"a": 3.775, "b": 21.094, "c": 3.844}, "sites": [["Mg", "4i", 0, 0.1638, 0], ["Ni", "4j", 0, 0.3872, 0.5], ["Si", "4i", 0, 0.4442, 0], ["Si", "4j", 0, 0.0556, 0.5], ["Si", "4j", 0, 0.2821, 0.5]], "relaxed_in": "r²SCAN", "starting_structure": "a calculated one from the Alexandria database"}, "ground_state": {"method": "r²SCAN", "program": "our DFT code", "energy_above_hull_meV_per_atom": 71, "magnetic_order": "none"}, "run_times": {"this_property": ["Our DFT code, r²SCAN single point with Bader charges (10 atoms, 640 k-points): 65 s on 4 vCPUs (AMD EPYC)."]}}